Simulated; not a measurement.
{"formula": "Sc3MnGa2", "space_group": "Cmmm", "property": "electric field gradients and quadrupole couplings", "method": {"name": "r²SCAN", "program": "dft", "known_error": "In our tests on 74 crystals, none a known magnet or with a U, 83 quadrupole couplings lay typically 10% from the measured ones, but small ones can be far off, and in four salts with nearly degenerate d orbitals Fe's Mössbauer splittings were mostly 1.6 to 3 times too large."}, "notes": ["The gradients are for atoms at rest. Vzz is the tensor's principal value of largest size. A coupling is the size of eQVzz/h, for the isotope's tabulated quadrupole moment Q (Stone, IAEA, INDC(NDS)-0833, 2021). A site's number counts its element's sites in the structure's order.", "The gradients are those of the magnetic state, whose order, uneven filling of the orbitals or slight distortion can give a site a gradient or an asymmetry that the structure's symmetry forbids. Where it makes a site's atoms differ, the largest is given. An NQR line leaves out the hyperfine field of that order, which would split it.", "The remaining notes are on the crystal's structure and ground state.", "r²SCAN can give a metal moments that are too large, or that the real one lacks, and can choose the wrong order."], "caution": "Some of these results are doubtful; see the notes after them.", "structure": {"cell": {"a": 4.703, "b": 14.221, "c": 3.395}, "sites": [["Sc", "2a", 0, 0, 0], ["Sc", "4i", 0, 0.3293, 0], ["Mn", "2c", 0.5, 0, 0.5], ["Ga", "4j", 0, 0.1585, 0.5]], "relaxed_in": "r²SCAN", "starting_structure": "a calculated one from the Alexandria database"}, "values": {"sites": {"Sc1": {"Vzz_1e21_V_per_m2": -0.74, "asymmetry": 0.07, "isotope": "45Sc", "quadrupole_coupling_size_MHz": 3.93, "highest_NQR_line_MHz": 0.841}, "Sc2": {"Vzz_1e21_V_per_m2": -0.74, "asymmetry": 0.19, "isotope": "45Sc", "quadrupole_coupling_size_MHz": 3.93, "highest_NQR_line_MHz": 0.839}, "Mn": {"Vzz_1e21_V_per_m2": -2.65, "asymmetry": 0.57, "isotope": "55Mn", "quadrupole_coupling_size_MHz": 21.1, "highest_NQR_line_MHz": 6.0}, "Ga": {"Vzz_1e21_V_per_m2": 1.35, "asymmetry": 0.43, "Vzz_axis": "along c", "isotope": "69Ga", "quadrupole_coupling_size_MHz": 5.6, "highest_NQR_line_MHz": 2.89}}}, "ground_state": {"method": "r²SCAN", "program": "dft", "energy_above_hull_meV_per_atom": 66, "magnetic_order": "ferromagnetic"}, "notes_on_the_results": {"notes": ["By Löwdin's projections, Ga's p orbital along the axis of Vzz holds 0.84 electrons, and the two across it 0.95 each on average. These counts move charge from anions to cations, so they compare only between sites with like neighbours, and to about 0.03 electron. In our tests an imbalance of under 0.2 electron followed the gradient poorly.", "At Sc1, Sc2 and Mn, a coarser mesh of k-points may change the gradient by up to a quarter, or by 0.04 × 10²¹ V/m² where it is small."]}, "run_times": {"this_property": ["r²SCAN single point with electric field gradients, 2 runs (6 atoms, spin-polarised): 24 s (1,650 k-points) and 1.9 min (3,264 k-points) on 16 vCPUs.", "r²SCAN single point (6 atoms, 768 k-points, spin-polarised): 1.9 min on 4 vCPUs (Intel Xeon).", "Together these used 45 vCPU-minutes."]}}